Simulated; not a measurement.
{"formula": "Nb4AuSnC2", "space_group": "P-6m2", "property": "orbital make-up of the electronic states", "method": {"name": "r²SCAN, with Löwdin's projections of the states", "program": "our DFT code", "known_error": "In our tests on 61 crystals, our DFT code and VASP agreed within 0.05 eV on a centre and 1 point on a share nine times in ten, but another choice of orbitals often changes a share by 10 to 60% of itself, and typically moves a centre by 0.1 eV, or by 0.3 for an early metal's d and 0.7 for a metal's p."}, "notes": ["Our DFT code projects the states on free atoms' orbitals, made orthogonal by Löwdin's method, and our own script averages over energy, so counts and shares are approximate.", "A shell's centre is the mean energy of the middle 80% of its filled states, over all its element's atoms, and its marks are the means around their 10% and 90% points. Its count includes its share of the bonds, so a formally empty shell has one too.", "Energies are from the Fermi level, and states are counted down to −12 eV, or −17 for Nb 4d, Sn 5s, Sn 5p and C 2p. A shell may have gaps between its marks, so its centre is a mean and needn't be a level. Weight in a distant band can pull a mark far out, and the centre too.", "Densities of states are of both spins, and are converged to about 5%, except beside narrow peaks and in dips. Those at the Fermi level are averaged over about 0.1 eV, so beside a steep edge they take in its tail.", "The rest of the states lies in shells that aren't named, such as most elements' outer s, or in no orbital, as between the atoms. Most metals' empty p shells aren't projected on, so their neighbours' counts and shares take in part of that weight.", "These states are calculated without spin–orbit coupling, which would split Au 5d and Sn 5p."], "structure": {"cell": {"a": 3.218, "c": 13.768}, "sites": [["Nb", "2g", 0, 0, 0.3298], ["Nb", "2h", "1/3", "2/3", 0.1614], ["Au", "1a", 0, 0, 0], ["Sn", "1d", "1/3", "2/3", 0.5], ["C", "2i", "2/3", "1/3", 0.2437]], "relaxed_in": "r²SCAN", "starting_structure": "a calculated one from the Open Quantum Materials Database"}, "values": {"filled_shells": {"Nb 4d": {"electrons_per_atom": 4.1, "centre_eV": -3.2, "lower_mark_eV": null, "upper_mark_eV": -0.5}, "Au 5d": {"electrons_per_atom": 9.5, "centre_eV": -4.69, "lower_mark_eV": -5.8, "upper_mark_eV": -3.0}, "Sn 5s": {"electrons_per_atom": 1.4, "centre_eV": -8.07, "lower_mark_eV": -10.7, "upper_mark_eV": -3.6}, "Sn 5p": {"electrons_per_atom": 2.7, "centre_eV": -3.85, "lower_mark_eV": null, "upper_mark_eV": -1.6}, "C 2p": {"electrons_per_atom": 3.2, "centre_eV": -4.66, "lower_mark_eV": -6.1, "upper_mark_eV": -3.3}}, "states_at_the_fermi_level_per_eV_per_atom": 0.46, "mean_states_per_eV_per_atom_in_ranges_from_the_fermi_level": {"−1.5 to 0 eV": 0.51, "−0.3 to 0 eV": 0.51, "0 to 0.3 eV": 0.38, "0 to 1.5 eV": 0.58}, "shares_at_the_fermi_level_percent": {"Nb 4d": 71, "Sn 5p": 8, "C 2p": 6, "Au 5d": 4, "Sn 5s": 3, "the rest": 8}, "states_at_the_fermi_level_per_eV_per_atom_of_its_element": {"Nb 4d": 0.66, "Au 5d": 0.16, "Sn 5s": 0.093, "Sn 5p": 0.3, "C 2p": 0.11}}, "ground_state": {"method": "r²SCAN", "program": "our DFT code", "energy_above_hull_meV_per_atom": 3, "magnetic_order": "none"}, "notes_on_the_results": {"notes": ["Part of Nb 4d lies far down, among the s bands, which pull its lower mark down to −7.7 eV, so that isn't given as a value.", "Part of Sn 5p lies far down, among the s bands, which pull its lower mark down to −8.2 eV, so that isn't given as a value.", "Within 1.5 eV of the Fermi level the density of states, per eV and atom and averaged over about 0.1 eV, is highest (0.76) at +0.70 eV. Within 1.5 eV of the Fermi level it is lowest (0.34) at +0.25 eV."]}, "run_times": {"this_property": ["Our DFT code, r²SCAN single point with density of states (8 atoms, 507 k-points, 2,645-point k-mesh for the density of states): 40 s on 4 vCPUs (AMD EPYC)."]}}